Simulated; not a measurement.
{"formula": "Sc3Ni8Rh", "space_group": "R3m", "property": "Bader charges", "method": {"name": "r²SCAN, with Bader's analysis of the density", "program": "our DFT code", "known_error": "In our tests on over 100 crystals, our DFT code's and VASP's mean charges of an element differed by 0.01 e in the median, and by about 0.3 e at most, in perchlorates, where our DFT code's match a calculation with all the electrons."}, "notes": ["Sites are numbered by element in the order of the structure's list, and are given only where an element's atoms differ by 0.05 e or more.", "A Bader charge is not an oxidation state: in a salt it's usually smaller, and in an alloy it also counts how the atoms share the space.", "Our own script averages the atoms' charges, and gives any maximum of the density on a bond between two like atoms of a non-metal or metalloid to those atoms.", "Electrons between the atoms, as in an electride, count as an atom's unless the density has a maximum there."], "caution": "The crystal's structure or ground state is in some doubt; see the notes after the results.", "values": {"mean_charges_e": {"Sc": 1.56, "Ni": -0.5, "Rh": -0.66}, "charges_of_unlike_sites_e": {"Sc1": 1.6, "Sc2": 1.54, "Sc3": 1.54, "Ni1": -0.28, "Ni2": -0.67, "Ni3": -0.54, "Ni4": -0.49}, "mean_basin_volumes_Å3": {"Sc": 10.3, "Ni": 13.4, "Rh": 18.0}}, "structure": {"cell": {"a": 4.786, "c": 23.528}, "sites": [["Sc", "3a", 0, 0, 0], ["Sc", "3a", 0, 0, 0.1312], ["Sc", "3a", 0, 0, 0.5183], ["Ni", "3a", 0, 0, 0.3198], ["Ni", "3a", 0, 0, 0.8198], ["Ni", "9b", 0.1667, 0.8333, 0.403], ["Ni", "9b", 0.1687, 0.8313, 0.9031], ["Rh", "3a", 0, 0, 0.637]], "relaxed_in": "r²SCAN", "starting_structure": "a calculated one from the Alexandria database"}, "ground_state": {"method": "r²SCAN", "program": "our DFT code", "energy_above_hull_meV_per_atom": 34, "magnetic_order": "ferromagnetic"}, "notes_on_the_results": {"notes": ["The remaining notes are on the crystal's structure and ground state.", "DFT often gives a metal weak moments that the real one lacks, so this one's may not be real.", "The ground state leaves out spin–orbit coupling, which is strong on Rh, and can change or remove the moments, and with them the order and any gap."]}, "run_times": {"this_property": ["Our DFT code, r²SCAN single point with Bader charges (12 atoms, 784 k-points, spin-polarised): 75 s on 16 vCPUs (AMD EPYC)."]}}